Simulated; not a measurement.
{"formula": "Ca2MnAsO6", "space_group": "P2_1/m", "property": "magnetic ordering temperature, exchange couplings and magnons", "method": {"name": "r²SCAN+U (U = 1.7 eV on Mn) fit to collinear orders' energies, with a classical Monte Carlo", "program": "The DFT code and UppASD 6.0.2", "known_error": "On oxides and fluorides with a U it was mostly too low, and came within a quarter of the measured ordering temperature for 7 of 9 in our first test but only 1 of 11 in a second, where it gave 0.1 to 2 times the measured one, and it was far too high for a ferromagnetic iodide."}, "notes": ["The couplings are from the energies of collinear orders, with the relaxed crystal held. 17 runs were made, in cells of up to 40 atoms. The k-meshes have 27 to 45 points.", "The magnons are from linear spin-wave theory without anisotropy.", "The Curie–Weiss temperature is much rougher than an ordering temperature, and can have the wrong sign where couplings compete.", "A coupling's neighbours are the number of such pairs that an atom of its first site has, on average.", "With the same couplings, quantum spins S would have mean-field and Curie–Weiss temperatures (S + 1)/S times as large as these classical ones.", "With a U the couplings and magnons may still be too strong. Classical spins order too low, which can hide that in the temperature.", "The remaining notes are on the crystal's structure and ground state.", "In our tests on oxides, the gap in r²SCAN with a U missed measured ones by 0.5 eV on average, and was about as often too wide as too narrow.", "r²SCAN+U can choose the wrong magnetic order, or give one to a crystal that really has none."], "structure": {"cell": {"a": 5.401, "b": 7.392, "c": 5.418, "beta": 93.32}, "sites": [["Ca", "2e", 0.0154, 0.25, 0.5419], ["Ca", "2e", 0.503, 0.25, 0.0399], ["Mn", "2a", 0, 0, 0], ["As", "2d", 0.5, 0, 0.5], ["O", "2e", 0.5876, 0.25, 0.4774], ["O", "2e", 0.9335, 0.25, 0.9768], ["O", "4f", 0.2192, 0.0421, 0.2968], ["O", "4f", 0.3196, 0.0395, 0.7619]], "relaxed_in": "r²SCAN+U (U = 1.7 eV on Mn)", "starting_structure": "a calculated one from the Open Quantum Materials Database"}, "values": {"neel_temperature_K": 56, "mean_field_temperature_K": 99, "curie_weiss_temperature_K": -80, "model_keeps_the_order": true, "magnon_bandwidth_meV": 14, "fastest_magnon_speed_km_per_s": 6.9, "slowest_magnon_speed_km_per_s": 2.3, "mean_spins_with_what_they_induce_μB": {"Mn": 4.0}, "chief_couplings": [{"pair": "Mn–Mn", "distance_Å": 3.7, "neighbours": 2, "spins": "opposed", "J_meV": -8.8}, {"pair": "Mn–Mn", "distance_Å": 5.4, "neighbours": 2, "spins": "opposed", "J_meV": -2.2}, {"pair": "Mn–Mn", "distance_Å": 5.42, "neighbours": 2, "spins": "opposed", "J_meV": -0.6}, {"pair": "Mn–Mn", "distance_Å": 7.39, "neighbours": 2, "spins": "parallel", "J_meV": 1.0}, {"pair": "Mn–Mn", "distance_Å": 7.43, "neighbours": 2, "spins": "parallel", "J_meV": 0.14}]}, "ground_state": {"method": "r²SCAN+U", "program": "dft", "energy_above_hull_meV_per_atom": 95, "magnetic_order": "antiferromagnetic"}, "notes_on_the_results": {"notes": ["They are fitted to E = −Σ J e·e over pairs of unit vectors, so a positive J favours parallel spins. There are 7 couplings, out to 7.4 Å, which take in those of longer bonds. Of the couplings, 2 are too small to tell from none, and taken as none. The fit misses the energies by 0.14 meV per spin, where those energies span 23 meV per spin.", "All of one atom's couplings add up to: Mn +25.5 meV. In such a sum each counts as positive where it favours this order. In the model, parallel spins lie 23 meV per spin above this order, with the structure held.", "In the model this order is stable against every small turn, so no spiral, canting or other order lies lower."]}, "run_times": {"this_property": ["r²SCAN+U single point, 16 runs (spin-polarised): from 9 s (40 atoms, 3×3×3 k-mesh) to 26 s (40 atoms, 30 k-points) on 16 vCPUs (AMD EPYC), summing to 4.4 min.", "r²SCAN+U single point (20 atoms, 45 k-points, spin-polarised): 21 s on 4 vCPUs (AMD EPYC).", "UppASD, classical Heisenberg Monte Carlo temperature scan with the model's ground state and spin waves (4 spins and 20 couplings per cell, supercells of some thousands of spins): 22 s on 16 vCPUs (AMD EPYC).", "Together these used 78 vCPU-minutes."]}}